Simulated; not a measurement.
{"material": "Mn in Ru", "family": "solutes and basal stacking faults in ruthenium and titanium", "design": {"metal": "Ru", "solute": "Mn"}, "subject": "A solute's effect on the basal stacking fault I₂ of an hcp metal", "method": "The DFT code: r²SCAN with PAW at 420 eV and Gaussian smearing of 0.2 eV, extrapolated to none. Periodic stacks of six basal layers of four atoms, with and without the intrinsic fault I₂, have their atoms relaxed in a fixed cell, on a mesh of 17×17×6 k-points in Ru and 15×15×6 in Ti. A solute's volume comes from the stress in a crystal of 96 atoms, which the learned potential PET-OMat (for Ru) or PET-MAD (for Ti) relaxes first. V, Cr, Mn, Fe and Co are given a starting spin. If that potential finds that a rattle lowers any stack with the solute, all four start from its rattled minima, on a coarser mesh.", "check_against_measurements": {"summary": "No measured slope was found for any hcp metal, so the checks are on others. Five solutes' slopes in Cu and Ag were off by 60% of their size, and the ratio between two pure fcc metals' faults by about 30%. A sixth slope, of Mg in Al (Kritzinger 1967), whose measured change is within its own error, was missed by 36 mJ/m² for each at.%. The one hcp metal with a measured fault, Co, came out with the wrong sign (−75 mJ/m², against 27, Korner 1983), and so isn't offered.", "properties": {"slope of the stacking-fault energy": {"bar": "unchecked", "least_change_taken_as_resolved": "20 mJ/m² per at.%"}}}, "limits": "All is at 0 K. The solute takes the place of a metal atom and lies at random, so it doesn't gather at the fault, and whether it would dissolve or precipitate isn't tested. Each solute has six images of itself two bond lengths away in its layer, with their spins parallel, and the slope is that between 0 and 4.2 at.%. A solute with spin starts from one state in each cell, and no lower one is sought.", "values": [{"property": "volume that one dissolved atom adds", "value": -0.352, "unit": "Å³"}, {"property": "stacking-fault energy of the pure metal", "value": 702.062, "unit": "mJ/m²"}, {"property": "slope of the stacking-fault energy", "value": -16.922, "unit": "mJ/m² per at.%"}], "report": "Ru is hcp here, with a = 2.704 Å, c = 4.262 Å and a bulk modulus of 339 GPa.\nIn the grain, Mn (in place of one Ru, 12 neighbours at 2.65–2.71 Å and the next at 3.78, +3.2 µB) changes the volume by -0.35 Å³, or -3% of one Ru atom's. The learned potential PET-OMat relaxed that cell, and r²SCAN relaxed it further.\nAt 0 K, the intrinsic stacking fault of pure Ru costs 702.1 mJ/m². With Mn as a quarter of the first, second or third layer from the fault, it costs 527.3, 662.2 or 705.2. Their mean, 631.6, stands for a random solution of 4.2 at.%, at that solution's own volume, so each at.% changes the fault's energy by -16.92 mJ/m².\nMn started with a spin, and keeps 3.1 µB with no fault, and 3.3, 3.2 and 3.1 µB with one.", "cells": [{"cell": "clean grain", "k_mesh": [5, 5, 5], "energy_eV": -565507.420461315, "stress_GPa": [[-0.1759, 0.0, -0.0], [0.0, -0.1759, -0.0], [-0.0, -0.0, -0.1115]], "total_site_moment_bohr_magnetons": 0.0, "start_made_by": "the ideal lattice", "start_angstrom": {"symbols": ["Ru", "Ru", "Ru", "Ru", "Ru", "Ru", "Ru", "Ru", "Ru", "Ru", "Ru", "Ru", "Ru", "Ru", "Ru", "Ru", "Ru", "Ru", "Ru", "Ru", "Ru", "Ru", "Ru", "Ru", "Ru", "Ru", "Ru", "Ru", "Ru", "Ru", "Ru", "Ru", "Ru", "Ru", "Ru", "Ru", "Ru", "Ru", "Ru", "Ru", "Ru", "Ru", "Ru", "Ru", "Ru", "Ru", "Ru", "Ru", "Ru", "Ru", "Ru", "Ru", "Ru", "Ru", "Ru", "Ru", "Ru", "Ru", "Ru", "Ru", "Ru", "Ru", "Ru", "Ru", "Ru", "Ru", "Ru", "Ru", "Ru", "Ru", "Ru", "Ru", "Ru", "Ru", "Ru", "Ru", "Ru", "Ru", "Ru", "Ru", "Ru", "Ru", "Ru", "Ru", "Ru", "Ru", "Ru", "Ru", "Ru", "Ru", "Ru", "Ru", "Ru", "Ru", "Ru", "Ru"], "cell": [[10.8148, 0.0, 0.0], [-5.4074, 9.365892, 0.0], [0.0, 0.0, 12.7848]], "positions": [[0.0, 0.0, 0.0], [0.0, 1.560982, 2.1308], [0.0, 0.0, 4.2616], [0.0, 1.560982, 6.3924], [0.0, 0.0, 8.5232], [0.0, 1.560982, 10.654], [-1.35185, 2.341473, 0.0], [-1.35185, 3.902455, 2.1308], [-1.35185, 2.341473, 4.2616], [-1.35185, 3.902455, 6.3924], [-1.35185, 2.341473, 8.5232], [-1.35185, 3.902455, 10.654], [-2.7037, 4.682946, 0.0], [-2.7037, 6.243928, 2.1308], [-2.7037, 4.682946, 4.2616], [-2.7037, 6.243928, 6.3924], [-2.7037, 4.682946, 8.5232], [-2.7037, 6.243928, 10.654], [-4.05555, 7.024419, 0.0], [-4.05555, 8.585401, 2.1308], [-4.05555, 7.024419, 4.2616], [-4.05555, 8.585401, 6.3924], [-4.05555, 7.024419, 8.5232], [-4.05555, 8.585401, 10.654], [2.7037, 0.0, 0.0], [2.7037, 1.560982, 2.1308], [2.7037, 0.0, 4.2616], [2.7037, 1.560982, 6.3924], [2.7037, 0.0, 8.5232], [2.7037, 1.560982, 10.654], [1.35185, 2.341473, 0.0], [1.35185, 3.902455, 2.1308], [1.35185, 2.341473, 4.2616], [1.35185, 3.902455, 6.3924], [1.35185, 2.341473, 8.5232], [1.35185, 3.902455, 10.654], [0.0, 4.682946, 0.0], [0.0, 6.243928, 2.1308], [0.0, 4.682946, 4.2616], [0.0, 6.243928, 6.3924], [0.0, 4.682946, 8.5232], [0.0, 6.243928, 10.654], [-1.35185, 7.024419, 0.0], [-1.35185, 8.585401, 2.1308], [-1.35185, 7.024419, 4.2616], [-1.35185, 8.585401, 6.3924], [-1.35185, 7.024419, 8.5232], [-1.35185, 8.585401, 10.654], [5.4074, 0.0, 0.0], [5.4074, 1.560982, 2.1308], [5.4074, 0.0, 4.2616], [5.4074, 1.560982, 6.3924], [5.4074, 0.0, 8.5232], [5.4074, 1.560982, 10.654], [4.05555, 2.341473, 0.0], [4.05555, 3.902455, 2.1308], [4.05555, 2.341473, 4.2616], [4.05555, 3.902455, 6.3924], [4.05555, 2.341473, 8.5232], [4.05555, 3.902455, 10.654], [2.7037, 4.682946, 0.0], [2.7037, 6.243928, 2.1308], [2.7037, 4.682946, 4.2616], [2.7037, 6.243928, 6.3924], [2.7037, 4.682946, 8.5232], [2.7037, 6.243928, 10.654], [1.35185, 7.024419, 0.0], [1.35185, 8.585401, 2.1308], [1.35185, 7.024419, 4.2616], [1.35185, 8.585401, 6.3924], [1.35185, 7.024419, 8.5232], [1.35185, 8.585401, 10.654], [8.1111, 0.0, 0.0], [8.1111, 1.560982, 2.1308], [8.1111, 0.0, 4.2616], [8.1111, 1.560982, 6.3924], [8.1111, 0.0, 8.5232], [8.1111, 1.560982, 10.654], [6.75925, 2.341473, 0.0], [6.75925, 3.902455, 2.1308], [6.75925, 2.341473, 4.2616], [6.75925, 3.902455, 6.3924], [6.75925, 2.341473, 8.5232], [6.75925, 3.902455, 10.654], [5.4074, 4.682946, 0.0], [5.4074, 6.243928, 2.1308], [5.4074, 4.682946, 4.2616], [5.4074, 6.243928, 6.3924], [5.4074, 4.682946, 8.5232], [5.4074, 6.243928, 10.654], [4.05555, 7.024419, 0.0], [4.05555, 8.585401, 2.1308], [4.05555, 7.024419, 4.2616], [4.05555, 8.585401, 6.3924], [4.05555, 7.024419, 8.5232], [4.05555, 8.585401, 10.654]]}, "relaxed_by_dft_angstrom": {"symbols": ["Ru", "Ru", "Ru", "Ru", "Ru", "Ru", "Ru", "Ru", "Ru", "Ru", "Ru", "Ru", "Ru", "Ru", "Ru", "Ru", "Ru", "Ru", "Ru", "Ru", "Ru", "Ru", "Ru", "Ru", "Ru", "Ru", "Ru", "Ru", "Ru", "Ru", "Ru", "Ru", "Ru", "Ru", "Ru", "Ru", "Ru", "Ru", "Ru", "Ru", "Ru", "Ru", "Ru", "Ru", "Ru", "Ru", "Ru", "Ru", "Ru", "Ru", "Ru", "Ru", "Ru", "Ru", "Ru", "Ru", "Ru", "Ru", "Ru", "Ru", "Ru", "Ru", "Ru", "Ru", "Ru", "Ru", "Ru", "Ru", "Ru", "Ru", "Ru", "Ru", "Ru", "Ru", "Ru", "Ru", "Ru", "Ru", "Ru", "Ru", "Ru", "Ru", "Ru", "Ru", "Ru", "Ru", "Ru", "Ru", "Ru", "Ru", "Ru", "Ru", "Ru", "Ru", "Ru", "Ru"], "cell": [[10.8148, 0.0, 0.0], [-5.4074, 9.365892, 0.0], [0.0, 0.0, 12.7848]], "positions": [[-0.0, -0.0, -0.0], [0.0, 1.560982, 2.1308], [-0.0, -0.0, 4.2616], [0.0, 1.560982, 6.3924], [-0.0, -0.0, 8.5232], [0.0, 1.560982, 10.654], [-1.35185, 2.341473, -0.0], [-1.35185, 3.902455, 2.1308], [-1.35185, 2.341473, 4.2616], [-1.35185, 3.902455, 6.3924], [-1.35185, 2.341473, 8.5232], [-1.35185, 3.902455, 10.654], [-2.7037, 4.682946, -0.0], [-2.7037, 6.243928, 2.1308], [-2.7037, 4.682946, 4.2616], [-2.7037, 6.243928, 6.3924], [-2.7037, 4.682946, 8.5232], [-2.7037, 6.243928, 10.654], [-4.05555, 7.024419, -0.0], [-4.05555, 8.585401, 2.1308], [-4.05555, 7.024419, 4.2616], [-4.05555, 8.585401, 6.3924], [-4.05555, 7.024419, 8.5232], [-4.05555, 8.585401, 10.654], [2.7037, -0.0, -0.0], [2.7037, 1.560982, 2.1308], [2.7037, -0.0, 4.2616], [2.7037, 1.560982, 6.3924], [2.7037, -0.0, 8.5232], [2.7037, 1.560982, 10.654], [1.35185, 2.341473, -0.0], [1.35185, 3.902455, 2.1308], [1.35185, 2.341473, 4.2616], [1.35185, 3.902455, 6.3924], [1.35185, 2.341473, 8.5232], [1.35185, 3.902455, 10.654], [-0.0, 4.682946, -0.0], [0.0, 6.243928, 2.1308], [-0.0, 4.682946, 4.2616], [0.0, 6.243928, 6.3924], [-0.0, 4.682946, 8.5232], [0.0, 6.243928, 10.654], [-1.35185, 7.024419, -0.0], [-1.35185, 8.585401, 2.1308], [-1.35185, 7.024419, 4.2616], [-1.35185, 8.585401, 6.3924], [-1.35185, 7.024419, 8.5232], [-1.35185, 8.585401, 10.654], [5.4074, -0.0, -0.0], [5.4074, 1.560982, 2.1308], [5.4074, -0.0, 4.2616], [5.4074, 1.560982, 6.3924], [5.4074, -0.0, 8.5232], [5.4074, 1.560982, 10.654], [4.05555, 2.341473, -0.0], [4.05555, 3.902455, 2.1308], [4.05555, 2.341473, 4.2616], [4.05555, 3.902455, 6.3924], [4.05555, 2.341473, 8.5232], [4.05555, 3.902455, 10.654], [2.7037, 4.682946, -0.0], [2.7037, 6.243928, 2.1308], [2.7037, 4.682946, 4.2616], [2.7037, 6.243928, 6.3924], [2.7037, 4.682946, 8.5232], [2.7037, 6.243928, 10.654], [1.35185, 7.024419, -0.0], [1.35185, 8.585401, 2.1308], [1.35185, 7.024419, 4.2616], [1.35185, 8.585401, 6.3924], [1.35185, 7.024419, 8.5232], [1.35185, 8.585401, 10.654], [8.1111, -0.0, -0.0], [8.1111, 1.560982, 2.1308], [8.1111, -0.0, 4.2616], [8.1111, 1.560982, 6.3924], [8.1111, -0.0, 8.5232], [8.1111, 1.560982, 10.654], [6.75925, 2.341473, -0.0], [6.75925, 3.902455, 2.1308], [6.75925, 2.341473, 4.2616], [6.75925, 3.902455, 6.3924], [6.75925, 2.341473, 8.5232], [6.75925, 3.902455, 10.654], [5.4074, 4.682946, -0.0], [5.4074, 6.243928, 2.1308], [5.4074, 4.682946, 4.2616], [5.4074, 6.243928, 6.3924], [5.4074, 4.682946, 8.5232], [5.4074, 6.243928, 10.654], [4.05555, 7.024419, -0.0], [4.05555, 8.585401, 2.1308], [4.05555, 7.024419, 4.2616], [4.05555, 8.585401, 6.3924], [4.05555, 7.024419, 8.5232], [4.05555, 8.585401, 10.654]]}}, {"cell": "grain with one Mn", "site": "in place of one Ru, 12 neighbours at 2.65–2.71 Å and the next at 3.78, +3.2 µB", "energy_from_the_grain_eV": 0.0, "dft_version": "0.2.0", "k_mesh": [5, 5, 5], "energy_eV": -563520.7033340868, "stress_GPa": [[-0.0348, -0.0, -0.0], [-0.0, -0.0348, -0.0], [-0.0, -0.0, -0.1172]], "total_site_moment_bohr_magnetons": 1.74, "start_made_by": "relaxation in the learned potential PET-OMat", "start_angstrom": {"symbols": ["Mn", "Ru", "Ru", "Ru", "Ru", "Ru", "Ru", "Ru", "Ru", "Ru", "Ru", "Ru", "Ru", "Ru", "Ru", "Ru", "Ru", "Ru", "Ru", "Ru", "Ru", "Ru", "Ru", "Ru", "Ru", "Ru", "Ru", "Ru", "Ru", "Ru", "Ru", "Ru", "Ru", "Ru", "Ru", "Ru", "Ru", "Ru", "Ru", "Ru", "Ru", "Ru", "Ru", "Ru", "Ru", "Ru", "Ru", "Ru", "Ru", "Ru", "Ru", "Ru", "Ru", "Ru", "Ru", "Ru", "Ru", "Ru", "Ru", "Ru", "Ru", "Ru", "Ru", "Ru", "Ru", "Ru", "Ru", "Ru", "Ru", "Ru", "Ru", "Ru", "Ru", "Ru", "Ru", "Ru", "Ru", "Ru", "Ru", "Ru", "Ru", "Ru", "Ru", "Ru", "Ru", "Ru", "Ru", "Ru", "Ru", "Ru", "Ru", "Ru", "Ru", "Ru", "Ru", "Ru"], "cell": [[10.8148, 0.0, 0.0], [-5.4074, 9.365892, 0.0], [0.0, 0.0, 12.7848]], "positions": [[0.000944, 0.003896, 0.004883], [0.000944, 1.548483, 2.118256], [0.000944, 0.003896, 4.257538], [0.000944, 1.562706, 6.397283], [0.000944, 0.003896, 8.537028], [0.000944, 1.548483, 10.67631], [-1.346443, 2.32965, 0.004883], [-1.3504, 3.905045, 2.133646], [-1.349324, 2.344223, 4.265759], [-1.350887, 3.906334, 6.397283], [-1.349324, 2.344223, 8.528808], [-1.3504, 3.905045, 10.660921], [-2.703503, 4.686411, 0.004883], [-2.703634, 6.248915, 2.133646], [-2.702912, 4.686752, 4.265347], [-2.702762, 6.24785, 6.397283], [-2.702912, 4.686752, 8.52922], [-2.703634, 6.248915, 10.660921], [-4.065987, 7.04004, 0.004883], [-4.068805, 8.597495, 2.118256], [-4.054808, 7.030259, 4.265759], [-4.056487, 8.590384, 6.397283], [-4.054808, 7.030259, 8.528808], [-4.068805, 8.597495, 10.67631], [2.688799, 0.007891, 0.004883], [2.702196, 1.563465, 2.133163], [2.70286, 0.0031, 4.265759], [2.703264, 1.564082, 6.397283], [2.70286, 0.0031, 8.528808], [2.702196, 1.563465, 10.661404], [1.348331, 2.32965, 0.004883], [1.352288, 3.905045, 2.133646], [1.351212, 2.344223, 4.265759], [1.352775, 3.906334, 6.397283], [1.351212, 2.344223, 8.528808], [1.352288, 3.905045, 10.660921], [0.000944, 4.688013, 0.004883], [0.000944, 6.247824, 2.136042], [0.000944, 4.685478, 4.265346], [0.000944, 6.247824, 6.397283], [0.000944, 4.685478, 8.52922], [0.000944, 6.247824, 10.658524], [-1.349892, 7.02773, 0.004883], [-1.35229, 8.589512, 2.133646], [-1.352087, 7.028997, 4.265346], [-1.350931, 8.58929, 6.397283], [-1.352087, 7.028997, 8.52922], [-1.35229, 8.589512, 10.660921], [5.408344, 0.004759, 0.004883], [5.408344, 1.564432, 2.134706], [5.408344, 0.004076, 4.265347], [5.408344, 1.564389, 6.397283], [5.408344, 0.004076, 8.52922], [5.408344, 1.564432, 10.65986], [4.055343, 2.344705, 0.004883], [4.056107, 3.906575, 2.134706], [4.056099, 2.345141, 4.265769], [4.05607, 3.906596, 6.397283], [4.056099, 2.345141, 8.528797], [4.056107, 3.906575, 10.65986], [2.705391, 4.686411, 0.004883], [2.705522, 6.248915, 2.133646], [2.7048, 4.686752, 4.265347], [2.70465, 6.24785, 6.397283], [2.7048, 4.686752, 8.52922], [2.705522, 6.248915, 10.660921], [1.35178, 7.02773, 0.004883], [1.354178, 8.589512, 2.133646], [1.353975, 7.028997, 4.265346], [1.352819, 8.58929, 6.397283], [1.353975, 7.028997, 8.52922], [1.354178, 8.589512, 10.660921], [8.127889, 0.007891, 0.004883], [8.114493, 1.563465, 2.133163], [8.113828, 0.0031, 4.265759], [8.113424, 1.564082, 6.397283], [8.113828, 0.0031, 8.528808], [8.114493, 1.563465, 10.661404], [6.761345, 2.344705, 0.004883], [6.760581, 3.906575, 2.134706], [6.760589, 2.345141, 4.265769], [6.760618, 3.906596, 6.397283], [6.760589, 2.345141, 8.528797], [6.760581, 3.906575, 10.65986], [5.408344, 4.688171, 0.004883], [5.408344, 6.250652, 2.133163], [5.408344, 4.687299, 4.265769], [5.408344, 6.249418, 6.397283], [5.408344, 4.687299, 8.528797], [5.408344, 6.250652, 10.661404], [4.067876, 7.04004, 0.004883], [4.070693, 8.597495, 2.118256], [4.056696, 7.030259, 4.265759], [4.058375, 8.590384, 6.397283], [4.056696, 7.030259, 8.528808], [4.070693, 8.597495, 10.67631]]}, "relaxed_by_dft_angstrom": {"symbols": ["Mn", "Ru", "Ru", "Ru", "Ru", "Ru", "Ru", "Ru", "Ru", "Ru", "Ru", "Ru", "Ru", "Ru", "Ru", "Ru", "Ru", "Ru", "Ru", "Ru", "Ru", "Ru", "Ru", "Ru", "Ru", "Ru", "Ru", "Ru", "Ru", "Ru", "Ru", "Ru", "Ru", "Ru", "Ru", "Ru", "Ru", "Ru", "Ru", "Ru", "Ru", "Ru", "Ru", "Ru", "Ru", "Ru", "Ru", "Ru", "Ru", "Ru", "Ru", "Ru", "Ru", "Ru", "Ru", "Ru", "Ru", "Ru", "Ru", "Ru", "Ru", "Ru", "Ru", "Ru", "Ru", "Ru", "Ru", "Ru", "Ru", "Ru", "Ru", "Ru", "Ru", "Ru", "Ru", "Ru", "Ru", "Ru", "Ru", "Ru", "Ru", "Ru", "Ru", "Ru", "Ru", "Ru", "Ru", "Ru", "Ru", "Ru", "Ru", "Ru", "Ru", "Ru", "Ru", "Ru"], "cell": [[10.8148, 0.0, 0.0], [-5.4074, 9.365892, 0.0], [0.0, 0.0, 12.7848]], "positions": [[0.000944, 0.003896, 0.004883], [0.000944, 1.562503, 2.143016], [0.000944, 0.003896, 4.263259], [0.000944, 1.563964, 6.397283], [0.000944, 0.003896, 8.531308], [0.000944, 1.562503, 10.651551], [-1.356631, 2.348431, 0.004883], [-1.351733, 3.907281, 2.13716], [-1.352143, 2.345107, 4.268351], [-1.351214, 3.906642, 6.397283], [-1.352143, 2.345107, 8.526215], [-1.351733, 3.907281, 10.657407], [-2.702241, 4.68714, 0.004883], [-2.702365, 6.246643, 2.13716], [-2.7032, 4.686586, 4.267958], [-2.702659, 6.247412, 6.397283], [-2.7032, 4.686586, 8.526608], [-2.702365, 6.246643, 10.657407], [-4.054817, 7.021827, 0.004883], [-4.056663, 8.590485, 2.143016], [-4.055452, 7.027375, 4.268351], [-4.055398, 8.589755, 6.397283], [-4.055452, 7.027375, 8.526215], [-4.056663, 8.590485, 10.651551], [2.710158, 0.007323, 0.004883], [2.703166, 1.564025, 2.132423], [2.705036, 0.005099, 4.268351], [2.703591, 1.564271, 6.397283], [2.705036, 0.005099, 8.526215], [2.703166, 1.564025, 10.662144], [1.358519, 2.348431, 0.004883], [1.353621, 3.907281, 2.13716], [1.354031, 2.345107, 4.268351], [1.353102, 3.906642, 6.397283], [1.354031, 2.345107, 8.526215], [1.353621, 3.907281, 10.657407], [0.000944, 4.687067, 0.004883], [0.000944, 6.247824, 2.137057], [0.000944, 4.687154, 4.266889], [0.000944, 6.247824, 6.397283], [0.000944, 4.687154, 8.527678], [0.000944, 6.247824, 10.657509], [-1.350711, 7.028203, 0.004883], [-1.349688, 8.589549, 2.13716], [-1.350636, 7.02816, 4.266889], [-1.350501, 8.589419, 6.397283], [-1.350636, 7.02816, 8.527678], [-1.349688, 8.589549, 10.657407], [5.408344, 0.003302, 0.004883], [5.408344, 1.56485, 2.137798], [5.408344, 0.004409, 4.267958], [5.408344, 1.565616, 6.397283], [5.408344, 0.004409, 8.526608], [5.408344, 1.56485, 10.656769], [4.055824, 2.344983, 0.004883], [4.05647, 3.906365, 2.137798], [4.055054, 2.344538, 4.265402], [4.057133, 3.905983, 6.397283], [4.055054, 2.344538, 8.529165], [4.05647, 3.906365, 10.656769], [2.704129, 4.68714, 0.004883], [2.704253, 6.246643, 2.13716], [2.705088, 4.686586, 4.267958], [2.704547, 6.247412, 6.397283], [2.705088, 4.686586, 8.526608], [2.704253, 6.246643, 10.657407], [1.352599, 7.028203, 0.004883], [1.351576, 8.589549, 2.13716], [1.352524, 7.02816, 4.266889], [1.352389, 8.589419, 6.397283], [1.352524, 7.02816, 8.527678], [1.351576, 8.589549, 10.657407], [8.106531, 0.007323, 0.004883], [8.113522, 1.564025, 2.132423], [8.111652, 0.005099, 4.268351], [8.113097, 1.564271, 6.397283], [8.111652, 0.005099, 8.526215], [8.113522, 1.564025, 10.662144], [6.760864, 2.344983, 0.004883], [6.760218, 3.906365, 2.137798], [6.761634, 2.344538, 4.265402], [6.759555, 3.905983, 6.397283], [6.761634, 2.344538, 8.529165], [6.760218, 3.906365, 10.656769], [5.408344, 4.687616, 0.004883], [5.408344, 6.249531, 2.132423], [5.408344, 4.688505, 4.265402], [5.408344, 6.24904, 6.397283], [5.408344, 4.688505, 8.529165], [5.408344, 6.249531, 10.662144], [4.056705, 7.021827, 0.004883], [4.058551, 8.590485, 2.143016], [4.05734, 7.027375, 4.268351], [4.057286, 8.589755, 6.397283], [4.05734, 7.027375, 8.526215], [4.058551, 8.590485, 10.651551]]}}, {"cell": "close-packed stack, pure, with no fault", "k_mesh": [17, 17, 6], "energy_eV": -141376.86864928063, "stress_GPa": [[-0.0061, -0.0, -0.0], [-0.0, -0.0061, 0.0], [-0.0, 0.0, -0.0593]], "total_site_moment_bohr_magnetons": 0.0, "start_made_by": "the ideal lattice", "start_angstrom": {"symbols": ["Ru", "Ru", "Ru", "Ru", "Ru", "Ru", "Ru", "Ru", "Ru", "Ru", "Ru", "Ru", "Ru", "Ru", "Ru", "Ru", "Ru", "Ru", "Ru", "Ru", "Ru", "Ru", "Ru", "Ru"], "cell": [[5.408, 0.0, 0.0], [2.704, 4.683465, 0.0], [0.0, 0.0, 12.786]], "positions": [[0.0, 0.0, 0.0], [6.76, 3.902888, 2.131], [1.352, 2.341733, 0.0], [5.408, 1.561155, 2.131], [2.704, 0.0, 0.0], [4.056, 3.902888, 2.131], [4.056, 2.341733, 0.0], [2.704, 1.561155, 2.131], [0.0, 0.0, 4.262], [6.76, 3.902888, 6.393], [1.352, 2.341733, 4.262], [5.408, 1.561155, 6.393], [2.704, 0.0, 4.262], [4.056, 3.902888, 6.393], [4.056, 2.341733, 4.262], [2.704, 1.561155, 6.393], [0.0, 0.0, 8.524], [6.76, 3.902888, 10.655], [1.352, 2.341733, 8.524], [5.408, 1.561155, 10.655], [2.704, 0.0, 8.524], [4.056, 3.902888, 10.655], [4.056, 2.341733, 8.524], [2.704, 1.561155, 10.655]]}, "relaxed_by_dft_angstrom": {"symbols": ["Ru", "Ru", "Ru", "Ru", "Ru", "Ru", "Ru", "Ru", "Ru", "Ru", "Ru", "Ru", "Ru", "Ru", "Ru", "Ru", "Ru", "Ru", "Ru", "Ru", "Ru", "Ru", "Ru", "Ru"], "cell": [[5.408, 0.0, 0.0], [2.704, 4.683465, 0.0], [0.0, 0.0, 12.786]], "positions": [[-0.0, 0.0, -0.0], [6.76, 3.902888, 2.131], [1.352, 2.341733, -0.0], [5.408, 1.561155, 2.131], [2.704, 0.0, -0.0], [4.056, 3.902888, 2.131], [4.056, 2.341733, -0.0], [2.704, 1.561155, 2.131], [-0.0, 0.0, 4.262], [6.76, 3.902888, 6.393], [1.352, 2.341733, 4.262], [5.408, 1.561155, 6.393], [2.704, 0.0, 4.262], [4.056, 3.902888, 6.393], [4.056, 2.341733, 4.262], [2.704, 1.561155, 6.393], [-0.0, 0.0, 8.524], [6.76, 3.902888, 10.655], [1.352, 2.341733, 8.524], [5.408, 1.561155, 10.655], [2.704, 0.0, 8.524], [4.056, 3.902888, 10.655], [4.056, 2.341733, 8.524], [2.704, 1.561155, 10.655]]}}, {"cell": "close-packed stack, pure, with a fault", "k_mesh": [17, 17, 6], "energy_eV": -141375.7587891387, "stress_GPa": [[0.8181, -0.0008, 0.0001], [-0.0008, 0.8171, -0.0001], [0.0001, -0.0001, -4.6224]], "total_site_moment_bohr_magnetons": 0.0, "start_made_by": "the ideal lattice", "start_angstrom": {"symbols": ["Ru", "Ru", "Ru", "Ru", "Ru", "Ru", "Ru", "Ru", "Ru", "Ru", "Ru", "Ru", "Ru", "Ru", "Ru", "Ru", "Ru", "Ru", "Ru", "Ru", "Ru", "Ru", "Ru", "Ru"], "cell": [[5.408, 0.0, 0.0], [2.704, 4.683465, 0.0], [-1.352, 0.780578, 12.786]], "positions": [[0.0, 0.0, 0.0], [6.76, 3.902888, 2.131], [1.352, 2.341733, 0.0], [5.408, 1.561155, 2.131], [2.704, 0.0, 0.0], [4.056, 3.902888, 2.131], [4.056, 2.341733, 0.0], [2.704, 1.561155, 2.131], [2.704, 4.683465, 4.262], [1.352, 3.902888, 6.393], [1.352, 2.341733, 4.262], [0.0, 1.561155, 6.393], [5.408, 4.683465, 4.262], [4.056, 3.902888, 6.393], [4.056, 2.341733, 4.262], [2.704, 1.561155, 6.393], [2.704, 4.683465, 8.524], [1.352, 3.902888, 10.655], [1.352, 2.341733, 8.524], [0.0, 1.561155, 10.655], [5.408, 4.683465, 8.524], [4.056, 3.902888, 10.655], [4.056, 2.341733, 8.524], [2.704, 1.561155, 10.655]]}, "relaxed_by_dft_angstrom": {"symbols": ["Ru", "Ru", "Ru", "Ru", "Ru", "Ru", "Ru", "Ru", "Ru", "Ru", "Ru", "Ru", "Ru", "Ru", "Ru", "Ru", "Ru", "Ru", "Ru", "Ru", "Ru", "Ru", "Ru", "Ru"], "cell": [[5.408, 0.0, 0.0], [2.704, 4.683465, 0.0], [-1.352, 0.780578, 12.786]], "positions": [[3.4e-05, -2e-05, 0.042559], [6.760016, 3.902878, 2.158645], [1.352034, 2.341713, 0.042559], [5.408016, 1.561146, 2.158645], [2.704034, -2e-05, 0.042559], [4.056016, 3.902878, 2.158645], [4.056034, 2.341713, 0.042559], [2.704016, 1.561146, 2.158645], [2.704011, 4.683459, 4.260442], [1.351989, 3.902894, 6.394558], [1.352011, 2.341726, 4.260442], [-1.1e-05, 1.561162, 6.394558], [5.408011, 4.683459, 4.260442], [4.055989, 3.902894, 6.394558], [4.056011, 2.341726, 4.260442], [2.703989, 1.561162, 6.394558], [2.703984, 4.683475, 8.496355], [1.351966, 3.902908, 10.612441], [1.351984, 2.341742, 8.496355], [-3.4e-05, 1.561175, 10.612441], [5.407984, 4.683475, 8.496355], [4.055966, 3.902908, 10.612441], [4.055984, 2.341742, 8.496355], [2.703966, 1.561175, 10.612441]]}}, {"cell": "close-packed stack, one Mn, with no fault", "dft_version": "0.2.0", "k_mesh": [17, 17, 6], "energy_eV": -139390.1916180548, "stress_GPa": [[0.2869, 0.0, -0.0], [0.0, 0.2869, -0.0], [-0.0, -0.0, -0.7913]], "total_site_moment_bohr_magnetons": 1.25, "start_made_by": "the ideal lattice", "start_angstrom": {"symbols": ["Mn", "Ru", "Ru", "Ru", "Ru", "Ru", "Ru", "Ru", "Ru", "Ru", "Ru", "Ru", "Ru", "Ru", "Ru", "Ru", "Ru", "Ru", "Ru", "Ru", "Ru", "Ru", "Ru", "Ru"], "cell": [[5.406, 0.0, 0.0], [2.703, 4.681733, 0.0], [0.0, 0.0, 12.78]], "positions": [[0.0, 0.0, 0.0], [6.7575, 3.901444, 2.13], [1.3515, 2.340867, 0.0], [5.406, 1.560578, 2.13], [2.703, 0.0, 0.0], [4.0545, 3.901444, 2.13], [4.0545, 2.340867, 0.0], [2.703, 1.560578, 2.13], [0.0, 0.0, 4.26], [6.7575, 3.901444, 6.39], [1.3515, 2.340867, 4.26], [5.406, 1.560578, 6.39], [2.703, 0.0, 4.26], [4.0545, 3.901444, 6.39], [4.0545, 2.340867, 4.26], [2.703, 1.560578, 6.39], [0.0, 0.0, 8.52], [6.7575, 3.901444, 10.65], [1.3515, 2.340867, 8.52], [5.406, 1.560578, 10.65], [2.703, 0.0, 8.52], [4.0545, 3.901444, 10.65], [4.0545, 2.340867, 8.52], [2.703, 1.560578, 10.65]]}, "relaxed_by_dft_angstrom": {"symbols": ["Mn", "Ru", "Ru", "Ru", "Ru", "Ru", "Ru", "Ru", "Ru", "Ru", "Ru", "Ru", "Ru", "Ru", "Ru", "Ru", "Ru", "Ru", "Ru", "Ru", "Ru", "Ru", "Ru", "Ru"], "cell": [[5.406, 0.0, 0.0], [2.703, 4.681733, 0.0], [0.0, 0.0, 12.78]], "positions": [[0.0, 0.0, 0.0], [6.762201, 3.904158, 2.138699], [1.357547, 2.337375, -0.0], [5.406, 1.55515, 2.138699], [2.703, 0.006983, -0.0], [4.049799, 3.904158, 2.138699], [4.048453, 2.337375, -0.0], [2.703, 1.560578, 2.122187], [-0.0, 0.0, 4.257708], [6.758564, 3.902059, 6.39], [1.354322, 2.339237, 4.2611], [5.406, 1.559349, 6.39], [2.703, 0.003259, 4.2611], [4.053436, 3.902059, 6.39], [4.051678, 2.339237, 4.2611], [2.703, 1.560578, 6.39], [-0.0, 0.0, 8.522292], [6.762201, 3.904158, 10.641301], [1.354322, 2.339237, 8.5189], [5.406, 1.55515, 10.641301], [2.703, 0.003259, 8.5189], [4.049799, 3.904158, 10.641301], [4.051678, 2.339237, 8.5189], [2.703, 1.560578, 10.657813]]}}, {"cell": "close-packed stack, one Mn in layer 1 from a fault", "dft_version": "0.2.0", "k_mesh": [17, 17, 6], "energy_eV": -139389.35871835364, "stress_GPa": [[0.5059, 0.0272, 0.0087], [0.0272, 0.5373, -0.005], [0.0087, -0.005, -5.0563]], "total_site_moment_bohr_magnetons": 1.7, "start_made_by": "the ideal lattice", "start_angstrom": {"symbols": ["Mn", "Ru", "Ru", "Ru", "Ru", "Ru", "Ru", "Ru", "Ru", "Ru", "Ru", "Ru", "Ru", "Ru", "Ru", "Ru", "Ru", "Ru", "Ru", "Ru", "Ru", "Ru", "Ru", "Ru"], "cell": [[5.406, 0.0, 0.0], [2.703, 4.681733, 0.0], [-1.3515, 0.780289, 12.78]], "positions": [[0.0, 0.0, 0.0], [6.7575, 3.901444, 2.13], [1.3515, 2.340867, 0.0], [5.406, 1.560578, 2.13], [2.703, 0.0, 0.0], [4.0545, 3.901444, 2.13], [4.0545, 2.340867, 0.0], [2.703, 1.560578, 2.13], [2.703, 4.681733, 4.26], [1.3515, 3.901444, 6.39], [1.3515, 2.340867, 4.26], [0.0, 1.560578, 6.39], [5.406, 4.681733, 4.26], [4.0545, 3.901444, 6.39], [4.0545, 2.340867, 4.26], [2.703, 1.560578, 6.39], [2.703, 4.681733, 8.52], [1.3515, 3.901444, 10.65], [1.3515, 2.340867, 8.52], [-0.0, 1.560578, 10.65], [5.406, 4.681733, 8.52], [4.0545, 3.901444, 10.65], [4.0545, 2.340867, 8.52], [2.703, 1.560578, 10.65]]}, "relaxed_by_dft_angstrom": {"symbols": ["Mn", "Ru", "Ru", "Ru", "Ru", "Ru", "Ru", "Ru", "Ru", "Ru", "Ru", "Ru", "Ru", "Ru", "Ru", "Ru", "Ru", "Ru", "Ru", "Ru", "Ru", "Ru", "Ru", "Ru"], "cell": [[5.406, 0.0, 0.0], [2.703, 4.681733, 0.0], [-1.3515, 0.780289, 12.78]], "positions": [[-0.000258, 0.000149, 0.019288], [6.764214, 3.905486, 2.167911], [1.342054, 2.34632, 0.038553], [5.405857, 1.552743, 2.167911], [2.702641, -0.01056, 0.037946], [4.047662, 3.905392, 2.168474], [4.063466, 2.346457, 0.037946], [2.702771, 1.56071, 2.14039], [2.703862, 4.681235, 4.255161], [1.352608, 3.904324, 6.395483], [1.352342, 2.340381, 4.269137], [-0.00194, 1.558178, 6.395483], [5.405178, 4.681775, 4.263669], [4.053644, 3.901939, 6.40102], [4.054052, 2.341557, 4.263669], [2.705595, 1.55908, 6.376872], [2.703474, 4.68146, 8.486381], [1.34767, 3.876308, 10.602024], [1.352399, 2.340347, 8.497416], [0.019854, 1.576463, 10.602024], [5.406034, 4.682687, 8.49375], [4.059881, 3.898338, 10.62975], [4.053691, 2.340361, 8.49375], [2.681247, 1.573137, 10.595993]]}}, {"cell": "close-packed stack, one Mn in layer 2 from a fault", "dft_version": "0.2.0", "k_mesh": [17, 17, 6], "energy_eV": -139389.14559002474, "stress_GPa": [[1.0132, 0.0261, 0.0104], [0.0261, 1.0433, -0.006], [0.0104, -0.006, -4.9931]], "total_site_moment_bohr_magnetons": 1.82, "start_made_by": "the ideal lattice", "start_angstrom": {"symbols": ["Ru", "Mn", "Ru", "Ru", "Ru", "Ru", "Ru", "Ru", "Ru", "Ru", "Ru", "Ru", "Ru", "Ru", "Ru", "Ru", "Ru", "Ru", "Ru", "Ru", "Ru", "Ru", "Ru", "Ru"], "cell": [[5.406, 0.0, 0.0], [2.703, 4.681733, 0.0], [-1.3515, 0.780289, 12.78]], "positions": [[0.0, 0.0, 0.0], [6.7575, 3.901444, 2.13], [1.3515, 2.340867, 0.0], [5.406, 1.560578, 2.13], [2.703, 0.0, 0.0], [4.0545, 3.901444, 2.13], [4.0545, 2.340867, 0.0], [2.703, 1.560578, 2.13], [2.703, 4.681733, 4.26], [1.3515, 3.901444, 6.39], [1.3515, 2.340867, 4.26], [0.0, 1.560578, 6.39], [5.406, 4.681733, 4.26], [4.0545, 3.901444, 6.39], [4.0545, 2.340867, 4.26], [2.703, 1.560578, 6.39], [2.703, 4.681733, 8.52], [1.3515, 3.901444, 10.65], [1.3515, 2.340867, 8.52], [-0.0, 1.560578, 10.65], [5.406, 4.681733, 8.52], [4.0545, 3.901444, 10.65], [4.0545, 2.340867, 8.52], [2.703, 1.560578, 10.65]]}, "relaxed_by_dft_angstrom": {"symbols": ["Ru", "Mn", "Ru", "Ru", "Ru", "Ru", "Ru", "Ru", "Ru", "Ru", "Ru", "Ru", "Ru", "Ru", "Ru", "Ru", "Ru", "Ru", "Ru", "Ru", "Ru", "Ru", "Ru", "Ru"], "cell": [[5.406, 0.0, 0.0], [2.703, 4.681733, 0.0], [-1.3515, 0.780289, 12.78]], "positions": [[0.011846, 0.011731, 0.027366], [6.757354, 3.901529, 2.14435], [1.347264, 2.324742, 0.027366], [5.399458, 1.564355, 2.158046], [2.689252, 0.007938, 0.026165], [4.054681, 3.894016, 2.157751], [4.059135, 2.33819, 0.053982], [2.709524, 1.564135, 2.157751], [2.698148, 4.679124, 4.268744], [1.351718, 3.901318, 6.378944], [1.351334, 2.346373, 4.268744], [-0.002032, 1.561751, 6.397461], [5.410277, 4.679264, 4.273283], [4.054494, 3.899098, 6.394687], [4.054476, 2.34088, 4.255008], [2.705029, 1.561757, 6.394687], [2.702139, 4.68049, 8.49221], [1.343723, 3.905935, 10.598258], [1.352146, 2.342234, 8.49221], [0.003253, 1.5587, 10.635636], [5.407171, 4.681057, 8.496366], [4.062827, 3.909073, 10.609912], [4.054225, 2.341025, 8.481156], [2.700557, 1.549552, 10.609912]]}}, {"cell": "close-packed stack, one Mn in layer 3 from a fault", "dft_version": "0.2.0", "k_mesh": [17, 17, 6], "energy_eV": -139389.077567313, "stress_GPa": [[1.1224, 0.0071, 0.0025], [0.0071, 1.1306, -0.0014], [0.0025, -0.0014, -4.968]], "total_site_moment_bohr_magnetons": 1.4, "start_made_by": "the ideal lattice", "start_angstrom": {"symbols": ["Ru", "Ru", "Ru", "Ru", "Ru", "Ru", "Ru", "Ru", "Mn", "Ru", "Ru", "Ru", "Ru", "Ru", "Ru", "Ru", "Ru", "Ru", "Ru", "Ru", "Ru", "Ru", "Ru", "Ru"], "cell": [[5.406, 0.0, 0.0], [2.703, 4.681733, 0.0], [-1.3515, 0.780289, 12.78]], "positions": [[0.0, 0.0, 0.0], [6.7575, 3.901444, 2.13], [1.3515, 2.340867, 0.0], [5.406, 1.560578, 2.13], [2.703, 0.0, 0.0], [4.0545, 3.901444, 2.13], [4.0545, 2.340867, 0.0], [2.703, 1.560578, 2.13], [2.703, 4.681733, 4.26], [1.3515, 3.901444, 6.39], [1.3515, 2.340867, 4.26], [0.0, 1.560578, 6.39], [5.406, 4.681733, 4.26], [4.0545, 3.901444, 6.39], [4.0545, 2.340867, 4.26], [2.703, 1.560578, 6.39], [2.703, 4.681733, 8.52], [1.3515, 3.901444, 10.65], [1.3515, 2.340867, 8.52], [-0.0, 1.560578, 10.65], [5.406, 4.681733, 8.52], [4.0545, 3.901444, 10.65], [4.0545, 2.340867, 8.52], [2.703, 1.560578, 10.65]]}, "relaxed_by_dft_angstrom": {"symbols": ["Ru", "Ru", "Ru", "Ru", "Ru", "Ru", "Ru", "Ru", "Mn", "Ru", "Ru", "Ru", "Ru", "Ru", "Ru", "Ru", "Ru", "Ru", "Ru", "Ru", "Ru", "Ru", "Ru", "Ru"], "cell": [[5.406, 0.0, 0.0], [2.703, 4.681733, 0.0], [-1.3515, 0.780289, 12.78]], "positions": [[0.003404, -0.001965, 0.052007], [6.764578, 3.907099, 2.15388], [1.343351, 2.345572, 0.041719], [5.404642, 1.55162, 2.15388], [2.699711, -0.01168, 0.040455], [4.047053, 3.905744, 2.152077], [4.062971, 2.349555, 0.040455], [2.70368, 1.560185, 2.166175], [2.703838, 4.681249, 4.251738], [1.358969, 3.906525, 6.398139], [1.357328, 2.337502, 4.258376], [-0.000666, 1.551569, 6.398139], [5.40563, 4.688561, 4.258564], [4.046658, 3.905972, 6.398199], [4.048402, 2.337773, 4.258564], [2.703695, 1.560176, 6.388773], [2.702628, 4.681948, 8.490727], [1.348444, 3.890972, 10.608963], [1.352635, 2.340211, 8.491691], [0.007542, 1.568461, 10.608963], [5.406239, 4.683224, 8.49118], [4.057651, 3.899625, 10.613031], [4.053329, 2.339914, 8.49118], [2.696286, 1.564454, 10.593123]]}}], "run_times": ["r²SCAN lattice constants in the DFT code (2 atoms): 54 s on 16 vCPUs (Intel Xeon).", "r²SCAN equation of state in the DFT code (2 atoms): 19 s on 16 vCPUs (AMD EPYC).", "vibrations with the learned potential PET-OMat (96 atoms): 56 s on 16 vCPUs (AMD EPYC).", "search for sites, and vibrations, with the learned potential PET-OMat (96 atoms): 72 s on 16 vCPUs (AMD EPYC).", "r²SCAN relaxation, 3 runs (24 to 96 atoms): 39 to 314 s each on 16 vCPUs (AMD EPYC, Intel Xeon).", "r²SCAN relaxation, 5 runs (24 to 96 atoms): 171 to 653 s each on 60 vCPUs (AMD EPYC).", "search for states of lower symmetry with the learned potential PET-OMat (24 atoms): 15 s on 16 vCPUs (Intel Xeon)."]}